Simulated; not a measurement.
{"formula": "Co8Pt3", "space_group": "C2/m", "property": "magnetic ground state among collinear orders", "method": {"name": "r²SCAN", "program": "dft", "known_error": "On metals of V to Ni other than oxides and halides in our tests, it told rightly whether a magnet has a net moment or is an antiferromagnet in 82 of 96, made strong magnets' net moments 14% too large on average, and gave moments to 13 of 22 that have no magnetic order. Its competing phases and elements may have used any of our builds. Put on one zero, their energies agreed within 0.13 meV per atom in nine of ten, but about one magnetic run in fifty ended in another state."}, "notes": ["The moments are spins alone, and a site's is that within a sphere whose radius is about 0.4 of its atom's shortest bond.", "A label such as Co1 counts that element's sites, in the structure's order.", "The values with spin–orbit coupling rest on a further run, with no atom moved and the spins started along c. All the others leave it out.", "Moments that are too large can reverse the polarisation's sign, as they do in iron.", "r²SCAN puts the magnetic metals Cr, Fe and Co too low in energy beside many of their compounds, so one that has been made can seem unstable, most of all where that element is among its competing phases.", "In our tests r²SCAN made most magnetic metals' net moments too large, a few by over half. A weak moment can be several times too large, and even a large one may not be real."], "caution": "Some of these results are doubtful; see the notes after them.", "structure": {"cell": {"a": 8.157, "b": 3.668, "c": 9.324, "beta": 105.6}, "sites": [["Co", "4i", 0.1828, 0, 0.2718], ["Co", "4i", 0.2728, 0, 0.9107], ["Co", "4i", 0.3563, 0, 0.5462], ["Co", "4i", 0.4542, 0, 0.1807], ["Pt", "2a", 0, 0, 0], ["Pt", "4i", 0.0915, 0, 0.6413]], "relaxed_in": "r²SCAN", "starting_structure": "a calculated one from the Alexandria database"}, "values": {"magnetic_order": "ferromagnetic", "kind_of_order_is_decided_in_this_method": true, "net_moment_μB_per_formula_unit": 16.43, "magnetisation_T": 1.42, "site_moments_μB": {"Co1": 2.06, "Co2": 2.09, "Co3": 2.07, "Co4": 1.98, "Pt1": 0.36, "Pt2": 0.36}, "spin_polarisation_at_fermi_level_percent": -71, "with_spin_orbit": {"sizes_of_spin_moments_μB": {"Co": {"from": 1.96, "to": 2.07}, "Pt": 0.35}, "net_spin_moment_μB_per_formula_unit": 16.21}, "without_it_on_the_same_k_points": {"sizes_of_spin_moments_μB": {"Co": {"from": 1.97, "to": 2.08}, "Pt": 0.35}, "net_spin_moment_μB_per_formula_unit": 16.27}, "list_of_orders": [{"order": "parallel spins", "energy_meV_per_magnetic_atom": 0}, {"order": "spins opposed in none of the Co3–Co3 pairs at 2.51 Å, all of the Co2–Co4 pairs at 2.55 Å, all of the Co2–Co2 pairs at 2.57 Å and none of the Co1–Co3 pairs at 2.57 Å", "energy_meV_per_magnetic_atom": 84}, {"order": "spins opposed in all of the Co3–Co3 pairs at 2.51 Å, none of the Co2–Co4 pairs at 2.55 Å, none of the Co2–Co2 pairs at 2.57 Å and 1/3 of the Co1–Co3 pairs at 2.57 Å", "energy_meV_per_magnetic_atom": 93}]}, "ground_state": {"method": "r²SCAN", "program": "dft", "energy_above_hull_meV_per_atom": 54}, "notes_on_the_results": {"notes": ["By their coarse meshes of k-points, the list's energies can be several meV off.", "The polarisation is averaged over about 0.1 eV, and is negative since it favours the minority spin.", "This is the lowest state found from 44 collinear starts. The list's distances and energies, per Co, are from rougher runs with fewer k-points, on the structure relaxed from parallel spins. With the two compared states relaxed and with the full k-points, the best other state (spins opposed in all of the Co3–Co3 pairs at 2.51 Å, none of Co2–Co4 at 2.55 Å, none of Co2–Co2 at 2.57 Å and 1/3 of Co1–Co3 at 2.57 Å) lies 63 meV per Co higher. The list leaves out further states, from +121 up.", "The best other state, which lay at +93 meV per Co in the rougher runs, has relaxed into a structure that differs from the ground state's by a strain of up to 3.2% and shifts of up to 0.15 Å. A start with parallel spins that is relaxed from there reaches no clearly lower form."]}}